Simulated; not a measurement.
{"formula": "Cu2ZnSiSe4", "space_group": "I-4", "property": "spin–orbit splittings at the band edges", "method": {"name": "r²SCAN with spin–orbit coupling", "program": "dft", "known_error": "In our tests on 11 semiconductors with no atom heavier than tellurium, r²SCAN's split-off energies were typically 5% under the measured ones (in Carrier and Wei, arXiv:cond-mat/0403409), while its gaps are usually too narrow, and its spin splittings have had only one test against measurement (Sakano et al., arXiv:1205.3005)."}, "notes": ["The bands, and so the gap, were made self-consistent with spin–orbit coupling, with no atom moved.", "Coordinates of k are in the reciprocal axes of the conventional cell.", "The remaining notes are on the crystal's structure and ground state.", "r²SCAN puts Cu's and Ag's filled d levels too high, so such a compound's gap is typically 0.6 to 1.1 eV too narrow, and can close."], "caution": "Some of these results are doubtful; see the notes after them.", "values": {"r²SCAN_gap_without_the_coupling_eV": 1.12, "r²SCAN_gap_with_the_coupling_eV": 1.09, "valence_top_at": "near k = (0.01, 0.02, 0)", "conduction_bottom_at": "Γ", "valence_split_off_energy_eV": 0.13, "valence_spin_splitting_meV": 7, "valence_spin_splitting_coefficient_α_eV_Å": 0.18, "conduction_spin_splitting_meV": 0, "conduction_spin_splitting_coefficient_α_eV_Å": "under 0.05"}, "measured": ["Measured on Cu2ZnSiSe4 (wurtz-stannite, Pmn21): band gap 2.2 eV (300 K, indirect).", "Measured on Cu2ZnSiSe4 (wurtz-stannite, Pmn21): band gap 2.15 eV (indirect, E perpendicular to c, extrapolated to 0 K).", "Measured on Cu2ZnSiSe4 (wurtz-stannite, Pmn21): band gap 2.2 eV (indirect, E parallel to c, extrapolated to 0 K)."], "structure": {"cell": {"a": 5.56, "c": 10.938}, "sites": [["Cu", "2a", 0, 0, 0], ["Cu", "2c", 0, 0.5, 0.25], ["Zn", "2b", 0, 0, 0.5], ["Si", "2d", 0, 0.5, 0.75], ["Se", "8g", 0.2368, 0.2553, 0.8709]], "relaxed_in": "r²SCAN", "starting_structure": "a calculated one from the Materials Project"}, "ground_state": {"method": "r²SCAN", "program": "dft", "energy_above_hull_meV_per_atom": 0, "magnetic_order": "none"}, "notes_on_the_results": {"notes": ["r²SCAN's gap with the coupling, 1.09 eV, is well under HSE06's with spin–orbit coupling, 1.90, which can make the spin splittings many times too large.", "Without the coupling, the valence edge at Γ has three levels within 77 meV. With it, the second pair of levels there lies 58 meV lower than the first, and the third 171 meV lower. That fits one threefold level which the crystal field has split, with a split-off energy of 130 meV, though the levels' orbitals weren't examined.", "Without the coupling, the conduction edge isn't a threefold level that lies clear of the other bands, so it gets no split-off energy.", "Spins at the valence edge: the band's two branches lie 6.7 meV apart. The edge lies 0.019 Å⁻¹ from Γ, where time reversal makes them meet, and 1.4 meV higher than the band there. Near Γ they part by 2αk, with a linear coefficient α of 0.18 eV Å across [0 0 1] and next to nothing along it. The spins turn the opposite way to k as k goes round the point, in Dresselhaus's pattern. Their component along any one axis makes up at most 50% of their squared length, with each direction of k weighted by its splitting squared. By the same measure, Rashba's pattern makes up 0%.", "Spins at the conduction edge: the band's two branches lie within 1 meV of each other. Near Γ they have no splitting that is linear in k, or one with a coefficient under 0.05 eV Å."]}, "run_times": {"this_property": ["r²SCAN+SOC single point with band energies (8 atoms, 4×4×4 k-mesh, with a search for the band edges over many further k-points): 21 s on 16 vCPUs (AMD EPYC)."]}}